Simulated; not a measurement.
{"film": "amorphous In–Ga–Zn oxide (In:Ga:Zn = 5:1:6)", "defect": "an oxygen vacancy", "method": "Plane-wave PAW DFT in VASP 6.6.1, with the potentials In_d, Ga_d_GW, Zn, O and H, at 450 eV, in a periodic amorphous cell of about 72 metal atoms, made self-consistent at the one k-point (¼, ¼, ¼). Each run begins with a rough one in PBEsol, which in a charged cell gives a BRMIX warning, as it starts from neutral atoms. Every run is a single point at a structure that r²SCAN relaxed in our DFT code, in a cell that a learned potential had quenched. A defect's structure is a minimum from a search about one site. It needn't be the lowest there, nor its charge the stable one. The cell has one defect for about 100 O, and a uniform background cancels any charge. Its O are matched to the perfect film's by the least movement, which also names any vacant site, and a distance from the defect is from the nearest of that site and its H. r²SCAN and LAK are meta-GGAs, and HSE06 is a screened hybrid. A quadrupole coupling, as NMR sees it, is C_Q = eQV_zz/h, where V_zz is the largest principal value in size of the electric field gradient at the nucleus, with the atoms at rest and no spin. η is that tensor's asymmetry, from 0 to 1, and near 1 the sign of C_Q means little. Q is 2.85783 for ²H, −25.58 for ¹⁷O, 772 for ¹¹⁵In, 107 for ⁷¹Ga and 122 for ⁶⁷Zn, in mb (Pyykkö, Mol. Phys. 116, 1328, 2018), the last good to 8%. The cores are frozen, so their polarisation is left out. The atoms described are any H, any hydroxyl's O, the nearest metal to any H on metal and, where electrons are trapped, the nearby metal or pair of metals whose spheres gain most s electrons in r²SCAN. Beside an H, those must also match the metals that hold the electrons in our DFT code. If that leaves no O or no metal, the most changed one is added, which is that within 4 Å whose 1s level the defect moves most, up or down. In, Ga and Zn count as bonded to O within 2.65, 2.35 and 2.5 Å, and to H within 2.45, 2.2 and 2.25, and H to O within 1.3.", "film's_making": "The film is modelled by 7 cubic, periodic and stoichiometric cells of 162 atoms, with no surface and no hydrogen of their own. A learned potential cooled each from a melt, at 10 K/ps from 1,900 to 700 K, at no pressure. 1 more of this film's cells was dropped for beginning to crystallise. r²SCAN relaxed the cells to zero pressure, though a cube keeps a shear stress of about 1 GPa, and aged them: it put a vacancy (neutral, and +2) or a proton at each O, or a hydride beside each metal atom, relaxed, undid that and relaxed again, and kept any form that was over 0.04 eV lower with no O–O or metal–metal bond. A wider search can still find lower ones. A sputtered or ALD film isn't made so, and its structure may differ.", "known_errors": "Against PySCF's r²SCAN with all electrons in 11 small molecules, the gradients at In, Ga and Zn were on average 10 to 12% too small with the usual potentials, and 2 to 4% with semicore ones, which free the next s and p shells. With either they were about 4% too small at O, and 3% too large at H. In four cells of amorphous InGaZnO₄, semicore potentials raised In's by 10%, Ga's by 9% and Zn's by 4%. No value here is corrected for that. In five defects' cells with the usual potentials, a cutoff of 600 eV or four k-points moved an element's in r²SCAN by under 1% on average. No larger cell was tried, and no second code has repeated a film.", "lab_check": "Against seven measured couplings of Zn, Ga and O in crystalline oxides and hydroxides, r²SCAN's median miss was 20%, which misses our bar of 15%, LAK's 20% and HSE06's 18%. r²SCAN's were 20 to 26% too small at three Ga, 43% at the one Zn, and up to 17% too large at three O. With semicore potentials, which we tried afterwards, its median miss was 18%. We found none at In or H, or in a film.", "series": "Quadrupole couplings: oxygen vacancies in amorphous In–Ga–Zn oxide (In:Ga:Zn = 5:1:6)", "cell": {"name": "cell 3, site 79", "atoms_with_no_defect": "In30 Ga6 Zn36 O90", "side_Å": 12.78, "film's_density_g/cm³": 6.14}, "charge": "+2", "metals_about_the_vacant_site_in_the_perfect_film": "In2Zn2", "atoms_within_4_Å_of_the_defect_or_described_below,_by_their_numbers_in_this_cell,_xyz_in_Å": "the vacant site: 0.00 0.00 0.00; O 89: -0.71 -1.37 -0.81; In 8: 0.38 -0.19 -2.16; Zn 39: -0.03 -2.06 0.83; Zn 65: 1.07 0.25 1.96; In 14: -1.11 2.02 -0.18; O 82: -0.13 1.81 1.62; O 145: 0.28 1.78 -1.69; O 158: 1.73 -1.45 1.38; O 72: 3.16 0.47 -1.03; O 140: -3.07 1.46 -0.02; O 92: -1.24 -2.17 2.45; O 117: 2.57 1.52 1.90; Zn 62: -2.18 -2.51 -1.49; O 116: 1.90 -1.29 -2.84; Ga 31: -3.70 -0.23 -0.09; O 95: -3.29 -0.86 -1.82; Zn 71: 1.32 3.16 1.78; O 93: 0.56 0.13 3.84; Ga 35: 3.77 1.02 0.62", "about_this_form": ["The film doesn't go back once this defect is undone, so its changes include a lasting rearrangement."], "nuclei": [{"nucleus": "¹⁷O of atom 89", "is": "the most changed O within 4 Å", "neighbours_(and_how_many_O_each_metal_has)": "Zn at 1.91 Å (4 O), Zn at 1.98 Å (4 O), In at 2.10 Å (4 O)", "from_the_defect_Å": 1.74, "in_the_perfect_film": "Zn at 1.87 Å (4 O), Zn at 1.87 Å (4 O), Zn at 1.93 Å (4 O)", "moved_from_there_Å": 1.35, "in_the_perfect_film_in_r²SCAN": {"C_Q_MHz": -2.54, "η": 0.8}, "C_Q_MHz": {"r²SCAN": 4.99, "LAK": 4.64, "HSE06": 5.2}, "η": {"r²SCAN": 0.51, "LAK": 0.5, "HSE06": 0.55}}, {"nucleus": "¹¹⁵In of atom 14", "is": "the most changed metal within 4 Å", "neighbours": "O at 2.04, 2.06, 2.06 and 2.06 Å; nearest metal Zn at 3.08 Å", "from_the_defect_Å": 2.31, "in_the_perfect_film": "O at 2.07, 2.09, 2.11, 2.12 and 2.19 Å; nearest metal Zn at 3.06 Å", "moved_from_there_Å": 0.14, "in_the_perfect_film_in_r²SCAN": {"C_Q_MHz": 153, "η": 0.65}, "C_Q_MHz": {"r²SCAN": 246, "LAK": 243, "HSE06": 260}, "η": {"r²SCAN": 0.47, "LAK": 0.46, "HSE06": 0.48}}], "other_atoms_within_4_Å": {"columns": "the atom (and its neighbours), its distance from the defect in Å, C_Q in MHz in the perfect film in r²SCAN, the same here in r²SCAN, LAK and HSE06, and η here in r²SCAN", "rows": ["In 8 (4 O) 2.20 -461 -321 -317 -338 0.81", "Zn 39 (4 O) 2.23 -19.8 17.1 17.5 17.7 0.95", "Zn 65 (4 O) 2.25 15.4 21.1 21.4 21.6 0.61", "O 82 (In2Zn2) 2.43 -2.98 -2.40 2.18 -2.67 0.99", "O 145 (In2Zn) 2.47 5.42 6.29 5.87 6.58 0.18", "O 158 (InZn2) 2.65 2.53 4.40 4.11 4.58 0.85", "O 72 (In2Ga, was In3Ga) 3.36 2.75 2.87 2.65 3.00 0.61", "O 140 (InGaZn) 3.40 5.76 6.26 5.92 6.48 0.35", "O 92 (InGaZn2) 3.50 1.24 -1.64 -1.62 -1.58 0.45", "O 117 (GaZn3) 3.54 -2.56 -2.83 -2.73 -2.97 0.60", "Zn 62 (4 O) 3.64 -20.6 -13.1 -13.4 -13.8 0.74", "O 116 (In2Zn) 3.66 5.13 3.34 3.11 3.52 0.91", "Ga 31 (4 O) 3.71 31.2 34.0 34.0 35.0 0.05", "O 95 (InGaZn2) 3.86 3.28 3.06 2.94 3.14 0.64", "Zn 71 (5 O) 3.86 -25.5 -21.0 -21.2 -21.8 0.71", "O 93 (InZn3) 3.88 -2.00 1.50 1.41 1.47 0.69", "Ga 35 (4 O) 3.95 17.0 19.5 19.4 20.0 0.48"]}, "run_times": ["r²SCAN ground state, with core levels and field gradients, in VASP, 2 runs (161 to 162 atoms): 580 to 588 s each on 16 vCPUs (AMD EPYC).", "LAK ground state, with core levels and field gradients, in VASP (161 atoms): 645 s on 16 vCPUs (Intel Xeon).", "HSE06 ground state, with core levels and field gradients, in VASP (161 atoms): 1,781 s on 16 vCPUs (AMD EPYC)."]}